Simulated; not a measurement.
{"formula": "K5CuPoO2", "space_group": "P4/mmm", "property": "lattice thermal conductivity", "of": {"temperature_K": 600}, "method": {"name": "the phonons' Boltzmann equation with three-phonon, four-phonon and isotope scattering, and wave-like tunnelling between branches, on forces from r²SCAN+rVV10", "program": "The DFT code, phono3py 4.13 and FourPhonon 1.3, with our own scripts for the force constants", "known_error": "In our tests near 300 K, some in PBEsol, crystals that were too anharmonic for this method or had imaginary modes came out at 0.3 to 4 times the measured value."}, "notes": ["The crystal is taken as perfectly ordered, and any mixing of its elements on one kind of site, as in a solid solution, would usually lower the conductivity, and greatly if their masses differ widely.", "An element's sites are numbered in the order in which the structure lists them.", "Po is taken as one isotope, and the defects that radioactive decay leaves in a real crystal, which lower its conductivity, are left out.", "Wavevectors q are in the reciprocal axes of the conventional cell.", "The vibrations are calculated without spin–orbit coupling, which can shift them with such heavy atoms.", "The remaining notes are on the crystal's structure and ground state.", "Nearly all the compounds of Po from which the hull is built are copies of like elements' compounds, so a missing competing phase is likelier than usual.", "r²SCAN+rVV10 puts Cu's and Ag's filled d levels too high, so such a compound's gap is typically 0.6 to 1.1 eV too narrow, and can close."], "caution": "Some of these results are doubtful; see the notes after them.", "structure": {"cell": {"a": 5.38, "c": 8.927}, "sites": [["K", "1a", 0, 0, 0], ["K", "4i", 0, 0.5, 0.2714], ["Cu", "1b", 0, 0, 0.5], ["Po", "1c", 0.5, 0.5, 0], ["O", "2g", 0, 0, 0.3004]], "relaxed_in": "r²SCAN+rVV10", "starting_structure": "a guess, made by putting other elements into another crystal's structure, with its cell estimated from like compounds, by learned potentials and a fit to DFT's volumes"}, "values": {"conductivity_W_per_m_K": null}, "ground_state": {"method": "r²SCAN+rVV10", "program": "dft", "energy_above_hull_meV_per_atom": 0, "magnetic_order": "none"}, "notes_on_the_results": {"notes": ["The conductivity isn't settled, since in displacements as large as thermal motion's at 600 K the cubic forces are 37.3% of the harmonic ones, and we trust force constants of the lattice at rest only up to 30%. The fitted force constants give no imaginary phonon.", "Its phonons' widths are on average 8.4% of their frequencies, where we trust this perturbation theory only up to 8%. Without four-phonon scattering, whose calculated rates are unsure once they are so high, the mean width would be 4.2%. The solution itself came to 0.84 W/(m K), as a mean over directions. That and the figures below may be far off, and count as no values. In our tests, crystals that were too anharmonic mostly came out at 0.4 to 0.9 times their measured conductivities, but CuI at 4 times. The force constants were fitted to the forces in 86 randomly displaced supercells, with Born charges found by perturbation theory with r²SCAN.", "By direction, the solution came to 0.88 W/(m K) in the plane of a and b, and 0.78 along c.", "The heat capacity is 1.41 MJ/(m³ K). In displacements as large as classical thermal motion's, the cubic forces are 37% of the harmonic ones. The strongest bonds set that figure, which says little of a loosely held atom. Over all the modes, most of which carry little heat, the phonons' widths are on average 8.4% of their frequencies, and would be 4.2% without four-phonon scattering. Four-phonon collisions make 24% of the scattering of those that carry the heat.", "Half of the heat is carried by phonons below 34 cm⁻¹, and nine tenths below 117, in a spectrum that reaches 677 and whose widest gap runs from 289 to 602. Half is carried by free paths of over 6.8 nm, in modes that hold 1.3% of the heat capacity. Half is carried by phonons that are faster than 1.6 km/s, and half by those that live longer than 4.2 ps. These medians follow whichever modes still carry the heat, so more scattering can raise them.", "By frequency, in steps of 20 cm⁻¹ from zero, the shares of the heat are 29, 28, 6, 9, 9, 10 and 4%, with 4% above 140. By branch, counted from the lowest at each wavevector, the first 6 carry 29, 18, 17, 4, 4 and 1%, and the other 21 together 27%.", "These are the 8 modes with the largest shares of the heat on this mesh of 1,183 wavevectors, each with its number of equivalent wavevectors, its frequency, speed and lifetime, and their joint share: branch 1 at q = (1/13, 0, 0), ×4, 8 cm⁻¹, 1.6 km/s, 160 ps, 5.8%; branch 3 at q = (1/13, 0, 0), ×4, 18 cm⁻¹, 3.6 km/s, 16 ps, 3.0%; branch 1 at q = (1/13, 0, 1/7), ×8, 13 cm⁻¹, 1.7 km/s, 37 ps, 2.8%; branch 1 at q = (1/13, 1/13, 0), ×4, 11 cm⁻¹, 1.6 km/s, 80 ps, 2.7%; branch 3 at q = (1/13, 0, 1/7), ×8, 24 cm⁻¹, 3.0 km/s, 11 ps, 2.6%; branch 2 at q = (0, 0, 1/7), ×2, 9 cm⁻¹, 1.6 km/s, 110 ps, 2.3%; branch 1 at q = (0, 0, 1/7), ×2, 9 cm⁻¹, 1.6 km/s, 110 ps, 2.3%; branch 2 at q = (1/13, 0, 0), ×4, 9 cm⁻¹, 1.9 km/s, 44 ps, 2.1%. The modes nearest Γ also stand for the longer waves that the mesh misses, so their shares, and those of the lowest frequencies, depend on the mesh. The four-phonon rates are sampled at random, so the lifetime and share of a mode that is scattered mostly that way can be far off.", "It would be 41% higher without four-phonon scattering, the same with one isotope of each element, and the same by relaxation times. Tunnelling between modes gives 21% of it, or 0.18 W/(m K), which is left out of the shares of the heat above. Our own correction for the longest sound waves, which phono3py's mesh samples poorly, gives 9% of the conductivity. In grains of 100 nm, whose walls scatter every phonon, it is 0.71 W/(m K), or 85% as much. That includes 0.18 W/(m K) of tunnelling, which was calculated again with the walls' scattering added to the modes' widths. Of the heat in those grains, tunnelling aside, half is carried below 43 cm⁻¹ and nine tenths below 122, and the lowest three branches carry 55%. With tunnelling, the conductivity within such a grain is 0.73 W/(m K) along a, 0.73 along b and 0.67 along c. Tunnelling isn't calculated again for the mean values without four-phonon scattering and with one isotope of each element, but is held at 0.18 W/(m K).", "By the fitted force constants, the lowest optical mode at Γ is 65 cm⁻¹, moving the atoms mostly perpendicular to c, with 51% of its kinetic energy on Po, 22% on Cu and 20% on K (15% on K2); and the lowest mode of the waves that double the cell, at Z, is 21 cm⁻¹, moving the atoms mostly perpendicular to c, with 58% of its kinetic energy on Po and 37% on K (30% on K2). Under 40 cm⁻¹ the fit can be off by tens of cm⁻¹, and can hide a weak instability. A mode can be low because its atoms are heavy, so these shares needn't show which atom is held most loosely.", "At 600 K its phonons are strongly damped. Heat then also shifts their frequencies, which is left out, and can change the value by a third or more.", "A separate calculation of its harmonic spectrum, by frozen waves, found no imaginary mode at its own wavevectors."]}, "run_times": {"this_property": ["Drawing of randomly displaced supercells: 2 s on 4 vCPUs (AMD EPYC).", "r²SCAN+rVV10 single point, 88 runs: from 37 s (27 atoms, 12 k-points) to 3.7 min (45 atoms, 12 k-points) on 16 vCPUs, summing to 2.4 h.", "r²SCAN+rVV10 single point, 2 runs (27 atoms, 6 k-points): 2.5 to 3.5 min each on 4 vCPUs (Intel Xeon).", "r²SCAN DFPT permittivity and Born charges with their ground state (9 atoms, 96 k-points, 384-point k-mesh for the field's response in a reduced basis, 864-point k-mesh for the sum of the electric susceptibility): 2.8 min on 16 vCPUs (Intel Xeon).", "phono3py and FourPhonon, phonon Boltzmann transport with three-phonon scattering and randomly sampled four-phonon processes, after a fit of force constants to given forces (9 atoms, 1,183 three-phonon q-points): 2.5 min on 16 vCPUs (AMD EPYC).", "Together these used 41 vCPU-hours."]}}